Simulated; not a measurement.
{"step": "SiClOCH(CH3)2* → SiOCH(CH3)2* + Cl*", "face": "C49-TiSi₂(021)", "about": "Part of a network of reactions for the thermal atomic layer deposition of TiSi2 on itself. The slab was cut from the crystal at rev-vdW-DF2's lattice (a = 3.537, b = 13.585, c = 3.572 Å), and is 8.6 Å thick, with its lowest 56% of atoms held and Si outermost. In rev-vdW-DF2 it had the lowest surface energy, by only 0.1%, of 34 endings of 9 low-index faces that aren't polar, each in its smallest cell, at chemical potentials midway between those of the film's equilibria with its two neighbouring solids. In rev-vdW-DF2's tests of this slab with Cl, CO and an adatom, a finer k-mesh than the energies' moved an energy of adsorption by up to 0.010 eV (0.7%), a wider cell (where the site was the same) by 0.01 eV (0.8%), and more held layers by 0.04 eV (3.3%), where the percentages are of those energies' mean size. By rev-vdW-DF2's static energies this ending would take up more Si even at the film's Si-poor limit, so a lone fragment here binds to a face that would probably be partly covered. The solid TiSi2 of a cycle's reactions is the usual form, against which this one's static energy is -0.015 eV an atom in rev-vdW-DF2. The film is taken to be this form of the crystal, though it may grow in another, or be amorphous.", "method": "Plane-wave PAW DFT in our DFT code. rev-vdW-DF2 made the structures and vibrations, from starts that learned potentials proposed, and r²SCAN+rVV10, optB88-vdW and RPBE are single points on those structures. optB88-vdW is close kin to rev-vdW-DF2, so their agreement shows little, and RPBE has no dispersion, so it binds large fragments too weakly. A star marks what is adsorbed. Each fragment is alone in its cell on a clean face, where a film that grows is crowded and rough. Energies are electronic, with no zero-point energy unless they say so. The slab is Ti30Si60, with its lowest 50 atoms held, in a cell of 1.36 nm² by 27.5 Å, with a dipole correction. Its k-mesh is 2×2 shifted for structures and 3×3 for energies, which are extrapolated from a Gaussian smearing of 0.2 eV. Each energy had a search for lower electronic states. rev-vdW-DF2's also tested for a magnet, and the other methods have spin only where it found one. Wavenumbers are with the slab held still, so by the reduced mass the stretch of a bond to one of its atoms is too low, by up to about half where that atom is much the lighter. Reactants and products are each at their lowest found, and apart, from runs that aren't among those timed here. Atoms count as bonded within 1.22 times the sum of their covalent radii plus 0.1 Å, and hollows of different stacking aren't told apart.", "search": "The learned potential PET-MAD began 18 scans and 40 guesses with the bonds half made, and refined the lowest, which it also tried at 24 other places. Another learned potential climbed from 32 copies of the lowest tops. DFT tried 4 of the lowest paths, and a lower one may exist. Moves between sites and conformers are taken to be faster than the step. One calculator jumped between all these structures, which is the likely cause of any warning on its trajectory's energy.", "known_errors": ["Against 15 barriers of small molecules on Ru, Rh, Ir and NiAl, derived from measurements (three are those of functionals that match molecular beams, one of them RPBE), the mean absolute error was 0.41 eV (46% of the mean size) in rev-vdW-DF2, 0.50 (55%) in r²SCAN+rVV10, 0.35 (39%) in optB88-vdW and 0.16 (18%) in RPBE. On average rev-vdW-DF2 put the 7 from the gas 0.56 eV (77%) too low, the 5 splittings on the surface 0.29 eV (31%) too low and the 3 recombinations 0.28 eV (22%) too high. In rev-vdW-DF2, 29 differences between them of over 0.2 eV (0.87 on average) were 58% off, and 86% had the right sign. So rev-vdW-DF2 missed our pass mark (0.2 eV and 25%, with differences under 50% off and 85% right in sign). RPBE met it. Trends between faces are barely tested. No measured case had a halogen, a precursor or a large ligand, or was on Mo or a silicide.", "A random 162 steps were searched again on PET-MAD alone, about three times as hard and from another seed. In rev-vdW-DF2 its top was over 0.1 eV lower (about 14% of a typical barrier) in 24, and that much higher in 11. Only 10 of the lower ones were converged saddles that lead to the products, and those were at most 0.5 eV lower.", "As a test of the program alone, VASP made r²SCAN+rVV10 single points on the same structures for 1099 steps of smaller fragments without spin. Its barriers differed from our DFT code's by a mean 0.004 eV (0.6% of their mean size), and by at most 0.03."], "outcome": "The top is a saddle that was converged on DFT's forces, with a negative curvature along its mode. DFT relaxations from its two sides gave the structures before and after it. Those could stop at 0.05 eV/Å, so either may be a shelf and no true minimum.", "top_above_the_reactants_eV": {"rev-vdW-DF2": 0.26, "r²SCAN+rVV10": 0.34, "optB88-vdW": 0.28, "RPBE": 0.48, "range": "0.22 eV, 65% of their mean size (0.08 eV without RPBE)"}, "reaction_energy_eV": {"rev-vdW-DF2": -0.62, "r²SCAN+rVV10": -0.62, "optB88-vdW": -0.49, "RPBE": -0.51, "range": "0.13 eV, 23% of their mean size (0.13 eV without RPBE)", "signs": "agree"}, "rates": {"about": "By transition-state theory, at kT/h over the highest in free energy of the top and the two sides, with no tunnelling, diffusion or count of equivalent paths. Where two fragments meet, a constant is per site, and is to be multiplied by both coverages. The adsorbate's atoms vibrate harmonically on a rigid slab, with imaginary modes and those under 50 cm⁻¹ raised to that, which understates the entropy of what is loosely bound.", "°C": [200, 300, 400], "forward": {"rev-vdW-DF2_zero_point_change_to_the_top_eV": -0.01, "rev-vdW-DF2_prefactor_over_the_top_at_300_°C_per_s": "2.7e+12", "log10_rate_constant_per_s": {"rev-vdW-DF2": [9.8, 10.3, 10.6], "r²SCAN+rVV10": [8.9, 9.5, 10.0], "optB88-vdW": [9.5, 10.1, 10.4], "RPBE": [7.5, 8.3, 9.0], "range": [2.3, 2.0, 1.6], "range_without_RPBE": [0.9, 0.8, 0.6]}}, "backward": {"rev-vdW-DF2_zero_point_change_to_the_top_eV": 0.0, "rev-vdW-DF2_prefactor_over_the_top_at_300_°C_per_s": "3.3e+12", "log10_rate_constant_per_s": {"rev-vdW-DF2": [3.1, 4.8, 5.9], "r²SCAN+rVV10": [2.3, 4.1, 5.3], "optB88-vdW": [4.3, 5.8, 6.8], "RPBE": [2.0, 3.9, 5.2], "range": [2.3, 1.9, 1.6], "range_without_RPBE": [2.0, 1.7, 1.5]}}}, "in_rev-vdW-DF2": {"apart": {"SiClOCH(CH3)2*": "Si to 2 Si", "SiOCH(CH3)2*": "Si to 4 Si and 2 Ti", "Cl*": "Cl to 1 Si and 1 Ti"}, "along_the_path": {"before": {"eV_against_the_top_on_the_structures_mesh": -0.01, "parting_Si12–Cl13_Å": 2.43, "bonded": "Si to 2 Si and 1 Ti; Cl to 2 Ti"}, "top": {"eV_against_the_top_on_the_structures_mesh": 0.0, "parting_Si12–Cl13_Å": 2.64, "bonded": "Si to 2 Si and 1 Ti; Cl to 2 Ti"}, "after": {"eV_against_the_top_on_the_structures_mesh": -0.12, "parting_Si12–Cl13_Å": 3.58, "bonded": "Si to 2 Si and 1 Ti; Cl to 1 Si and 2 Ti"}}, "at_the_top": {"bonds_to_the_slab_Å": {"Si12–Si(s)": [2.31, 2.31], "Si12–Ti(s)": [3.0], "Cl13–Ti(s)": [2.63, 2.63]}, "own_bonds_Å": {"C1–C5": 1.52, "C5–C7": 1.52, "C5–O11": 1.47, "O11–Si12": 1.63, "Si12–Cl13": 2.64}, "bader_charge_e": -0.55, "bader_charges_e": {"C1": 0.04, "C5": 0.45, "C7": 0.03, "O11": -1.33, "Si12": 0.9, "Cl13": -0.68}, "work_function_eV": {"clean": 4.95, "with_it": 4.44}, "d_band_centre_of_the_bonded_atoms_when_clean_eV": 1.01, "largest_move_of_a_slab_atom_Å": 1.22, "wavenumbers_cm-1": "51i 18 34 41 92 115 131 151 193 201 225 265 343 356 421 454 714 874 907 920 969 1083 1129 1158 1320 1328 1354 1369 1428 1430 1441 1454 2884 2944 2949 3014 3018 3024 3025", "structure_Å": "C1 0.00 0.00 4.36; H2 0.49 -0.82 4.90; H3 -0.92 -0.39 3.91; H4 -0.26 0.79 5.07; C5 0.92 0.54 3.29; H6 1.15 -0.26 2.56; C7 2.22 1.12 3.83; H8 2.84 1.52 3.01; H9 2.01 1.94 4.53; H10 2.79 0.35 4.35; O11 0.19 1.59 2.58; Si12 0.36 1.88 0.98; Cl13 2.08 3.89 0.96; Ti(s) -0.89 0.45 -1.34; Si(s) -1.13 3.02 -0.37; Si(s) 1.68 0.58 -0.40; Ti(s) 0.71 4.95 -1.02; Ti(s) 3.33 2.67 -1.02"}}, "notes_on_the_results": {"doubts": ["The top moves an atom of the slab by 1.22 Å, so it doesn't simply lie on the face as that was cut."]}, "run_times": ["a search for a fragment's poses with the learned potential PET-MAD (103 atoms): 807 s on 16 vCPUs (AMD EPYC).", "a search for a step's saddles with the learned potential PET-MAD (103 atoms): 1,618 s on 16 vCPUs (Intel Xeon).", "rev-vdW-DF2 search for a saddle and its ends in our DFT code, with the learned potential PET-MAD choosing the steps, 2 runs (103 atoms): 794 to 1,327 s each on 16 vCPUs (Intel Xeon).", "rev-vdW-DF2 relaxation of a slab in our DFT code (90 atoms): 52 s on 16 vCPUs (Intel Xeon).", "rev-vdW-DF2 single point on a slab in our DFT code, with a search for lower electronic states, 3 runs (90 to 103 atoms): 22 to 417 s each on 16 vCPUs (AMD EPYC, Intel Xeon).", "r²SCAN+rVV10 single point on a slab in our DFT code, with a search for lower electronic states, 2 runs (90 to 103 atoms): 124 to 559 s each on 16 vCPUs (AMD EPYC, Intel Xeon).", "optB88-vdW single point on a slab in our DFT code, with a search for lower electronic states, 2 runs (90 to 103 atoms): 62 to 68 s each on 16 vCPUs (AMD EPYC, Intel Xeon).", "RPBE single point on a slab in our DFT code, with a search for lower electronic states, 2 runs (90 to 103 atoms): 38 to 78 s each on 16 vCPUs (AMD EPYC, Intel Xeon).", "searches for saddles and their ends with a learned potential, and not DFT (103 atoms): 21 s on one shared H100.", "rev-vdW-DF2 force constants of an adsorbate by finite differences in our DFT code, 3 runs (103 atoms): 410 to 1,224 s each on 16 vCPUs (AMD EPYC, Intel Xeon)."]}